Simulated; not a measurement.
{"formula": "As8Se9", "space_group": "R-3m", "property": "optical response and colour of a metal", "method": {"name": "r²SCAN+rVV10", "program": "dft", "known_error": "In our tests on 21 metals, its reflectance near 633 nm missed the measured one by 4 percentage points in the median, but by 19 to 28 in copper, TiN and AuAl₂, and in an earlier test by 38 in VN."}, "notes": ["The spectrum is that of independent particles, without local fields or spin–orbit coupling. The free electrons' damping isn't calculated, but taken as 0.1 eV. The transitions between bands are smeared by 0.1 eV, and their lifetimes, which would smooth peaks and dips, are left out.", "A reflectance is a flat surface's at normal incidence, and the colour is that of its mirror reflection in daylight. They and ε are means over polarisations. The film is free-standing and has that mean ε, and the sunlight is AM1.5G. The sphere is far smaller than the wavelength, and a value for a range is a mean over photon energy.", "Local fields would change ε most for light polarised perpendicular to its layers."], "caution": "Some of these results are doubtful; see the notes after them.", "structure": {"cell": {"a": 3.765, "c": 95.658}, "sites": [["As", "6c", 0, 0, 0.1163], ["As", "6c", 0, 0, 0.1735], ["As", "6c", 0, 0, 0.3517], ["As", "6c", 0, 0, 0.4131], ["Se", "3a", 0, 0, 0], ["Se", "6c", 0, 0, 0.0646], ["Se", "6c", 0, 0, 0.2352], ["Se", "6c", 0, 0, 0.2998], ["Se", "6c", 0, 0, 0.465]], "relaxed_in": "r²SCAN+rVV10", "starting_structure": "a guess, made by putting other elements into another crystal's structure, and relaxing or resizing it with learned potentials"}, "values": {"unscreened_plasma_energy_of_free_electrons_eV": null, "polarisation_of_plasmon_and_onset": "none, as they are those of the mean ε", "lowest_plasmon_eV": null, "interband_onset_eV": null, "reflectance_percent": {"450 nm": 68, "550 nm": 63, "633 nm": 60, "650 nm": 59}, "permittivity_at_633_nm": {"ε1": 25, "ε2": 37}, "interband_ε2": {"0.5 eV": 11, "0.75 eV": 8.1, "1 eV": 13, "1.25 eV": 21, "1.5 eV": 26, "2 eV": 38, "3 eV": 29, "5 eV": 4.6}, "colour_CIELAB": {"L*": 83, "a*": -1, "b*": -5, "C*": 5}, "sunlight_absorbed_by_an_opaque_piece_percent": 41, "daylight_through_a_10_nm_film_percent": 8, "width_of_hyperbolic_range_eV": 0.0, "absorption_of_a_small_sphere_in_water_um2_per_um3": {"400 to 700 nm": 5.8, "700 to 1350 nm": 1.5}, "mean_interband_ε2_from_800_to_2500_nm": 16}, "ground_state": {"method": "r²SCAN+rVV10", "program": "dft", "energy_above_hull_meV_per_atom": 36, "magnetic_order": "none"}, "notes_on_the_results": {"notes": ["In this method it is a semimetal, whose few free carriers depend on how the Fermi level is smeared. Their plasma energy comes out about 0.2 eV (0.2 across c and 0.1 along c), which is too rough to count as a value, and the plasmon gets none either.", "Up to 8 eV, the mean ε₂ of the transitions between bands has a local peak of 50 at 2.5 eV. It is already over 1 at 0.3 eV, the lowest energy that is looked at, so no onset is given.", "At 633 nm, depending on the polarisation, it reflects 63% across c and 54% along c, a contrast of 9 points.", "The absorption of a small sphere of it in water has no strong, clear peak between 0.5 and 5 eV, but rises to 77 μm² per μm³ by 5 eV. The sphere's plasmon needs ε₁ near −3.5 and a small ε₂.", "From 7.36 eV to 8 eV, the highest that is looked at, ε₁ is negative for one polarisation and positive for another, and that is the widest of several such stretches. But to count as hyperbolic it has to be larger in size than ε₂ in both, and no such range is 0.05 eV wide. Within that stretch it comes nearest at 7.68 eV, where ε is −0.98 + 2.6i across c and 0.70 + 1.8i along c.", "The remaining notes are on the crystal's structure and ground state.", "Another structure of this formula, one built by analogy with a form of As₈S₉, in space group P2/c, made of separate As₄Se₄ and As₄Se₅ groups, lies 14 meV per atom below the crystal.", "The ground state's bands, in r²SCAN+rVV10, touch or overlap only slightly, and that functional can close a real gap."]}, "run_times": {"this_property": ["r²SCAN+rVV10 single point with independent-particle optics (17 atoms, 100 k-points, 110 empty bands): 63 min on 16 vCPUs (AMD EPYC)."]}}